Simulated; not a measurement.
{"formula": "Mo3Se3I", "space_group": "R-3", "property": "Bader charges", "method": {"name": "r²SCAN, with Bader's analysis of the density", "program": "our DFT code", "known_error": "In our tests on over 100 crystals, our DFT code's and VASP's mean charges of an element differed by 0.01 e in the median, and by about 0.3 e at most, in perchlorates, where our DFT code's match a calculation with all the electrons."}, "notes": ["A Bader charge is not an oxidation state: in a salt it's usually smaller, and in an alloy it also counts how the atoms share the space.", "Our own script averages the atoms' charges, and gives any maximum of the density on a bond between two like atoms of a non-metal or metalloid to those atoms.", "Electrons between the atoms, as in an electride, count as an atom's unless the density has a maximum there.", "The values leave out spin–orbit coupling."], "caution": "The crystal's structure or ground state is in some doubt; see the notes after the results.", "values": {"mean_charges_e": {"Mo": 0.84, "Se": -0.73, "I": -0.32}, "mean_basin_volumes_Å3": {"Mo": 14.2, "Se": 27.8, "I": 37.1}}, "structure": {"cell": {"a": 10.207, "c": 10.859}, "sites": [["Mo", "18f", 0.013, 0.159, 0.401], ["Se", "18f", 0.0279, 0.3898, 0.2635], ["I", "6c", 0, 0, 0.1866]], "relaxed_in": "r²SCAN", "starting_structure": "a calculated one from the Materials Cloud three-dimensional crystals database, as copied in the data set Massive Atomic Diversity"}, "ground_state": {"method": "r²SCAN", "program": "our DFT code", "energy_above_hull_meV_per_atom": 0, "magnetic_order": "ferromagnetic", "kind_of_order_is_decided_in_this_method": false}, "notes_on_the_results": {"notes": ["The remaining notes are on the crystal's structure and ground state.", "The magnetic order is undecided, since the lowest states are too close to rank with confidence. DFT often gives a metal weak moments that the real one lacks, so this one's may not be real."]}, "run_times": {"this_property": ["Our DFT code, r²SCAN single point with Bader charges (14 atoms, 275 k-points, spin-polarised): 59 s on 16 vCPUs (AMD EPYC)."]}}